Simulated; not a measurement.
{"formula": "Mn11Ge8", "space_group": "Pnma", "property": "vacancy", "of": {"defect": "Mn vacancy", "site": ["Mn", "4c", 0.3748, 0.25, 0.4914], "charge": 0}, "method": {"name": "r²SCAN supercell, relaxed in a fixed cell", "program": "dft", "known_error": "In 25 pure metals the vacancy's energy was 0.3 eV from the measured one on average and up to 1.1 eV off; no alloy or metallic compound was checked, and of magnetic compounds only two oxides, whose O vacancies were 0.3 and 0.9 eV too high."}, "notes": ["It is in a ferromagnetic supercell of 152 atoms that repeats every 10.1 Å.", "In the compound the chemical potential of Mn is at most its element's, and wherever it is lower, the vacancy costs less by as much.", "An element's sites are numbered in the order in which the structure lists them.", "The remaining notes are on the crystal's structure and ground state.", "r²SCAN can give a metal moments that are too large, or that the real one lacks, and can choose the wrong order.", "r²SCAN's large moments on Mn made several metals' volumes over 5% too large in our tests."], "values": {"formation_energy_with_its_atom_put_in_its_element_eV": 0.89, "the_same_with_no_atom_moved_eV": 1.12, "element_as": "antiferromagnetic δ-Mn (space group Im-3m, lower in r²SCAN than its usual form)", "change_of_net_moment_muB": -2.8}, "structure": {"cell": {"a": 13.231, "b": 5.074, "c": 15.958}, "sites": [["Mn", "4c", 0.044, 0.25, 0.0974], ["Mn", "4c", 0.1312, 0.25, 0.5419], ["Mn", "4c", 0.1896, 0.25, 0.2483], ["Mn", "4c", 0.2506, 0.25, 0.9708], ["Mn", "4c", 0.3639, 0.25, 0.1532], ["Mn", "4c", 0.3748, 0.25, 0.4914], ["Mn", "4c", 0.4331, 0.25, 0.6975], ["Mn", "8d", 0.0595, 0.0016, 0.3793], ["Mn", "8d", 0.1342, 0.5036, 0.8263], ["Ge", "4c", 0.0057, 0.25, 0.2473], ["Ge", "4c", 0.0492, 0.25, 0.9382], ["Ge", "4c", 0.0833, 0.25, 0.6953], ["Ge", "4c", 0.2244, 0.25, 0.403], ["Ge", "4c", 0.2967, 0.25, 0.8075], ["Ge", "4c", 0.4436, 0.25, 0.0155], ["Ge", "8d", 0.2117, 0.5049, 0.1131]], "relaxed_in": "r²SCAN", "starting_structure": "a calculated one from the Materials Project"}, "ground_state": {"method": "r²SCAN", "program": "dft", "energy_above_hull_meV_per_atom": 27, "magnetic_order": "ferromagnetic"}, "notes_on_the_results": {"notes": ["Of the sites that DFT relaxed, the cheapest is Mn6.", "Relaxing moves the nearest atoms: 6 Ge by between 0.23 Å inwards and 0.05 Å outwards; 3 Mn by between 0.16 Å inwards and 0.05 Å outwards.", "A learned potential (PET-OMat) gave DFT its first guesses, and found no other low minimum by pushing the atoms around this vacancy. Also relaxed: Mn1, 0.05 eV higher (its largest move is Ge's 0.25 Å); Mn2, 0.08 eV higher (its largest move is Ge's 0.15 Å); Mn7, 0.10 eV higher (its largest move is Ge's 0.13 Å); Mn8, 0.04 eV higher; Mn9, 0.07 eV higher; Mn3, 0.16 eV higher; Mn5, 0.16 eV higher; Mn4, 0.20 eV higher. Part of that comparison is only on the relaxation's coarser k-points."]}, "run_times": {"this_property": ["Choice of a supercell: 1 s on 16 vCPUs (AMD EPYC).", "The learned potential PET-OMat, relaxations of a supercell with a vacancy (151 atoms, 9 defect positions): 1.9 min on 16 vCPUs (Intel Xeon).", "r²SCAN relaxation in a fixed cell, 10 runs (12 k-points, spin-polarised): from 5.7 min (151 atoms, 4 steps) to 20 min (151 atoms, 5 steps) on 16 vCPUs, summing to 2.3 h.", "r²SCAN single point, 3 runs (spin-polarised): from 9 s (76 atoms, 144 k-points) to 14 s (151 atoms, 12 k-points) on one H100 GPU, summing to 35 s.", "r²SCAN single point, 8 runs (spin-polarised): from 67 s (76 atoms, 24 k-points) to 7.7 min (151 atoms, 12 k-points) on 16 vCPUs, summing to 44 min.", "r²SCAN single point, 4 runs (151 atoms, 72 k-points, spin-polarised): 8.5 to 11 min each on 32 vCPUs (AMD EPYC), summing to 39 min.", "r²SCAN single point, out of memory, 2 runs (151 atoms, 72 k-points, spin-polarised): 29 to 44 s each on 16 vCPUs (Intel Xeon).", "Together these used 69 vCPU-hours and 35 s of an H100.", "Its runs, timed or not, include those on the perfect crystal, but not any shared ones behind its element's energy."]}}